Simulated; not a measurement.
{"formula": "C22H22Ag2N8O6S2", "space_group": "P-1", "property": "refractive index and optical absorption", "method": {"name": "r²SCAN+rVV10 by independent particles, moved to HSE06's gap, without excitons, local fields, phonons or spin–orbit coupling", "program": "dft", "known_error": "In our tests on three crystals of molecules or rare-gas atoms the refractive index was 6 to 9% too high, partly because their relaxed cells are denser than the measured ones."}, "notes": ["Local fields, which are strong in a molecule or a molecular ion, would lower the index most along its bonds, and can halve the birefringence, though they hardly changed a carbonate's.", "The onsets rest on HSE06's gap, which is too narrow in such crystals, and leave out excitons, which lower a real edge and so take back much of that error, or reverse it. In our two tests, that gap lay 0.3 and 0.4 eV above the measured edge of absorption.", "Coordinates of k are in the reciprocal axes of the conventional cell.", "The remaining notes are on the crystal's structure and ground state.", "r²SCAN+rVV10 puts Cu's and Ag's filled d levels too high, so such a compound's gap is typically 0.6 to 1.1 eV too narrow, and can close."], "structure": {"cell": {"a": 8.431, "b": 8.784, "c": 10.114, "alpha": 63.76, "beta": 77.18, "gamma": 67.69}, "sites": [["Ag", "2i", 0.2237, 0.4576, 0.2207], ["C", "2i", 0.0171, 0.9684, 0.4422], ["C", "2i", 0.1048, 0.092, 0.5798], ["C", "2i", 0.1422, 0.4817, 0.6114], ["C", "2i", 0.1479, 0.2983, 0.8419], ["C", "2i", 0.174, 0.9701, 0.3537], ["C", "2i", 0.2546, 0.0903, 0.4923], ["C", "2i", 0.2295, 0.696, 0.8472], ["C", "2i", 0.2894, 0.0288, 0.379], ["C", "2i", 0.3077, 0.3705, 0.6346], ["C", "2i", 0.3855, 0.6101, 0.7952], ["C", "2i", 0.4325, 0.7583, 0.8979], ["O", "2i", 0.0859, 0.9536, 0.1274], ["O", "2i", 0.2987, 0.6924, 0.2871], ["O", "2i", 0.3706, 0.963, 0.1184], ["N", "2i", 0.0431, 0.4354, 0.7419], ["N", "2i", 0.2622, 0.7892, 0.9111], ["N", "2i", 0.3082, 0.2554, 0.7806], ["N", "2i", 0.4887, 0.3497, 0.1727], ["H", "2i", 0.0793, 0.1388, 0.6674], ["H", "2i", 0.0899, 0.5897, 0.511], ["H", "2i", 0.1125, 0.2249, 0.9553], ["H", "2i", 0.1012, 0.702, 0.841], ["H", "2i", 0.173, 0.8684, 0.9604], ["H", "2i", 0.347, 0.1368, 0.51], ["H", "2i", 0.4073, 0.0294, 0.3099], ["H", "2i", 0.4164, 0.1621, 0.8346], ["H", "2i", 0.4231, 0.3662, 0.5625], ["H", "2i", 0.417, 0.5229, 0.7383], ["H", "2i", 0.4931, 0.8145, 0.9402], ["S", "2i", 0.236, 0.8873, 0.2114]], "relaxed_in": "r²SCAN+rVV10", "starting_structure": "a measured one from the Crystallography Open Database"}, "values": {"refractive_index_at_long_wavelengths": 1.79, "electronic_permittivity": 3.22, "refractive_index_at_589_nm": 1.84, "refractive_index_at_589_nm_by_polarisation": {"at 54° from b": 1.7, "at 26° from c": 1.85, "at 24° from a": 1.97}, "birefringence_at_long_wavelengths": 0.233, "birefringence_at_589_nm": 0.269, "abbe_number": 21, "onset_of_direct_absorption_at_1_per_μm_eV": 3.76, "onset_above_band_gap_eV": 0.01, "onset_of_direct_absorption_at_10_per_μm_eV": 3.77, "direct_absorption_at_589_nm_per_μm": 0, "efficiency_of_an_ideal_solar_cell_0.5_μm_thick_by_direct_absorption_percent": 0.4}, "ground_state": {"method": "r²SCAN+rVV10", "program": "dft", "energy_above_hull_meV_per_atom": 224, "magnetic_order": "none"}, "notes_on_the_results": {"notes": ["Every transition is moved up by 0.87 eV, which makes the least direct gap 3.76 eV, as in HSE06. That is also its band gap, to within 0.02 eV.", "The transition across r²SCAN+rVV10's least direct gap, at the zone-boundary point k = (0, 0.5, 0), is weak: its Kane energy 2|p|²/m is 0.52 eV, as a mean over polarisations. The first transition at that point whose mean Kane energy is 1 eV or more lies 1.45 eV higher. But absorption is strong just above that gap, so the transition across the least direct gap doesn't describe the edge.", "Some polarisation reaches 1 per μm at 3.76 eV, and at 3.89 eV all of them do, a spread of 0.13 eV. The first polarisation lies at 40° from b and the last at 51° from a, 86° apart.", "Up to 11 eV, the mean ε₂, smoothed by 0.1 eV, has 7 peaks, of which the lowest in energy and the most prominent are 1.4 at 3.9 eV, 1.3 at 4.2 eV, 3.2 at 5.2 eV and 3.9 at 7.1 eV.", "The remaining notes are on the crystal's structure and ground state.", "Its volume ends 7% smaller than in the measured structure from which it began. The calculation leaves out thermal and zero-point expansion."]}, "run_times": {"this_property": ["HSE06 single point with band energies (62 atoms, 18 k-points, bands at 6 k-points): 27 s on 32 vCPUs (AMD EPYC).", "r²SCAN+rVV10 single point with independent-particle optics (62 atoms, 36 k-points, 268 bands, k·p interpolation between the k-points): 45 s on 16 vCPUs (AMD EPYC).", "r²SCAN+rVV10 single point with independent-particle optics (62 atoms, 36 k-points, 1 k-point for the optics, 87 empty bands): 61 s on 16 vCPUs (Intel Xeon).", "Together these used 43 vCPU-minutes."]}}